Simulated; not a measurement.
{"formula": "Ca11InSb9", "space_group": "Iba2", "property": "refractive index and optical absorption", "method": {"name": "r²SCAN+rVV10 by independent particles, moved to HSE06's gap, without excitons, local fields, phonons or spin–orbit coupling", "program": "dft", "known_error": "In our tests on 54 crystals with direct gaps over 1.2 eV, it missed the refractive index measured below the gap by 3% on average, while Abbe numbers were about a quarter too high, and absorption near the edge was often only half the measured."}, "notes": ["Local fields, which are strong in a molecule or a molecular ion, would lower the index most along its bonds, and can halve the birefringence. If p, d or f levels of Sb form a band edge, spin–orbit coupling mixes them, which can brighten a weak or forbidden transition, though not one that parity forbids, and can shrink the spread between polarisations.", "The onsets share the error of HSE06's gap. In our tests on 150 semiconductors to which it gave 1 to 4 eV, HSE06 missed the measured gap by 0.3 eV on average, and was up to about 1 eV too narrow in ionic ones.", "Coordinates of k are in the reciprocal axes of the conventional cell.", "The remaining notes are on the crystal's structure and ground state.", "Without spin–orbit coupling, a narrow gap in r²SCAN+rVV10 of a compound of Sb, Te, Hg or Tl can be too wide as well as too narrow."], "values": {"refractive_index_at_long_wavelengths": 3.48, "electronic_permittivity": 12.1, "refractive_index_at_589_nm": 4.72, "refractive_index_at_589_nm_by_polarisation": {"along a": 4.39, "along b": 5.3, "along c": 4.43}, "birefringence_at_long_wavelengths": 0.232, "birefringence_at_589_nm": 0.911, "abbe_number": null, "onset_of_direct_absorption_at_1_per_μm_eV": 1.55, "onset_above_band_gap_eV": 0.2, "onset_of_direct_absorption_at_10_per_μm_eV": 1.83, "direct_absorption_at_589_nm_per_μm": 28, "efficiency_of_an_ideal_solar_cell_0.5_μm_thick_by_direct_absorption_percent": 28.4}, "structure": {"cell": {"a": 11.833, "b": 12.521, "c": 16.728}, "sites": [["Ca", "4a", 0, 0, 0], ["Ca", "8c", 0.073, 0.2779, 0.0173], ["Ca", "8c", 0.088, 0.2733, 0.3351], ["Ca", "8c", 0.1632, 0.1765, 0.6763], ["Ca", "8c", 0.1836, 0.4431, 0.8039], ["Ca", "8c", 0.1826, 0.447, 0.5463], ["In", "4a", 0, 0, 0.2833], ["Sb", "4b", 0, 0.5, 0.424], ["Sb", "8c", 0.0356, 0.3914, 0.1784], ["Sb", "8c", 0.1352, 0.1189, 0.1705], ["Sb", "8c", 0.1512, 0.1431, 0.8664], ["Sb", "8c", 0.1753, 0.1769, 0.4938]], "relaxed_in": "r²SCAN+rVV10", "starting_structure": "a calculated one from the Materials Project"}, "ground_state": {"method": "r²SCAN+rVV10", "program": "dft", "energy_above_hull_meV_per_atom": 0, "magnetic_order": "none"}, "notes_on_the_results": {"notes": ["Every transition is moved up by 0.21 eV, which makes the least direct gap 1.38 eV, as in HSE06. The band gap in HSE06 is 1.36 eV, and without phonons nothing is absorbed between the two.", "The transition across r²SCAN+rVV10's least direct gap, at a point near k = (0.34, 0.48, 0), is weak: its Kane energy 2|p|²/m is 0.06 eV, as a mean over polarisations (0.09 along a, 0.05 along b and 0.05 along c). The first transition at that point whose mean Kane energy is 1 eV or more lies 0.72 eV higher.", "Some polarisation reaches 1 per μm at 1.47 eV, and at 1.59 eV all of them do, a spread of 0.13 eV. By axis, it is first reached at 1.59 eV along a, 1.59 eV along b and 1.47 eV along c.", "Up to 8 eV, the mean ε₂, smoothed, has a peak of 17 at 2.5 eV.", "Light of 589 nm lies above the direct gap, so the index there is the real part of a complex one, which we haven't tested and which can change fast with the wavelength. The mean index doesn't rise from 656 nm to 486, where it is 4.76 and 3.96, so it has no Abbe number.", "Sunlight (AM1.5G) offers 34.5 mA/cm² above the band gap of 1.36 eV, of which a film 500 nm thick on a mirror, with no reflection at its front, absorbs 29.2. With only the radiative loss of a perfect absorber with that gap, a film's efficiency would be 28.4%.", "Spin–orbit coupling, which is left out, narrows the band gap by 0.11 eV, but hardly changes the least direct one."]}, "run_times": {"this_property": ["HSE06 single point with band energies (42 atoms, 4 k-points, bands at 6 k-points): 2.9 min on 32 vCPUs (AMD EPYC).", "r²SCAN+rVV10 single point with independent-particle optics, 2 runs (42 atoms, 16 k-points): 2.3 min (1 k-point for the optics, 175 empty bands) and 27 min (327 empty bands) on 16 vCPUs (AMD EPYC).", "Together these used 9.4 vCPU-hours."]}}